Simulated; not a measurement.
{"film": "Ir", "face": "Ir(111)", "precursor": "Ir(acac)(CO)2", "co_reactants": ["Si2H6"], "abbreviations": {"Hacac": "acetylacetone (enol), C5H8O2", "acac": "acetylacetonate, C5H7O2"}, "about": "A calculated cycle of thermal atomic layer deposition (ALD), in growth on one face of the film itself, so it says nothing of nucleation on another material. Its values are calculated, and use a measurement only where they say so. The precursor and the process may never have been tried, and volatility wasn't calculated. * marks an adsorbed species, (g) a gas and (s) a solid. Formulas show which atoms are joined, and no multiple bonds.", "caveat": "In rev-vdW-DF2's tests of this slab with Cl, CO and an adatom, a finer k-mesh than the energies' moved an energy of adsorption by up to 0.02 eV (1.0%), a wider cell (where the site was the same) by 0.05 eV (2.3%), and more held layers by 0.06 eV (2.9%), where the percentages are of those energies' mean size.", "series": ["Thermal ALD on Ir(111) with Si2H6, in which the metal's precursor changes", "Thermal ALD on Ir(111) from Ir(acac)(CO)2, in which the co-reactant changes", "Thermal ALD from Ir(acac)(CO)2 and Si2H6, in which the film or its face changes"], "conditions": "Ir(acac)(CO)2 at 10 Pa for 2 s, then Si2H6 at 100 Pa for 10 s, each followed by 5 s in vacuum.", "method": {"slab": "The slab was cut from the crystal at rev-vdW-DF2's lattice (a = 3.859 Å), and is 11.1 Å thick, with its lowest 67% of atoms held.", "dft": "Plane-wave PAW DFT in our DFT code. Each adsorbed fragment and each step was calculated alone on a slab about 11 to 14 Å wide. Learned potentials proposed poses and paths, and rev-vdW-DF2 gave the structures and the adsorbates' harmonic vibrations. r²SCAN+rVV10, optB88-vdW and RPBE are single points on those. optB88-vdW is close kin to rev-vdW-DF2, so their agreement shows little. RPBE has no dispersion, and can leave a molecule unbound on those structures, which acts as a false barrier to its landing, so its kinetics means little for bulky precursors.", "network": "The steps were listed by rule: the loss of each ligand, the scissions of small fragments, chosen transfers of H and of ligands, and the ways to volatile products. A step outside that list may be faster. A metal complex or silane that any of our cycles doses is taken only in the pose in which it lands, even where a step makes it on the face. Some have a form that is lower by 0.2 to about 2 eV, so such a step can be far too slow. A larger ligand breaks down only by the one or two routes that a rough search with the learned potential PET-MAD found easiest, and takes H in one order. That choice matters: for one Ru precursor, adding other cycles' carbon fragments cut the growth 7 to 600 times, and the precursor's own deposition thousands of times.", "rates": "Harmonic transition-state theory, on the adsorbates' own modes less a saddle's lowest, with those under 50 cm⁻¹ raised to that, and ideal gases with their full entropy. There's no tunnelling, and equivalent paths count once. Diffusion and a molecule's landing in its adsorbed state are assumed to have no barrier. An atom joins or leaves a solid, with no barrier, as a bare adatom. On a flat face a lone one usually lies well above the solid, so the last ligand may leave more easily at a real step or island. A metal atom can also do so with one of the face's O, as at a kink, and in a further run with one halogen. Either can give etching, which may or may not be real. Where DFT's layers of a compound film's own elements, or of Al or Zn, gather into islands, atoms also pass straight between those and the solids, which can speed etching as well as growth, though a step's values are a lone adatom's. Other atoms first have to leave theirs.", "simulation": "Our own mean-field rate equations, with 15 sites a nm² and nothing fitted to measurements, ran from the clean face for up to 100 cycles. Residues can go on building up for thousands, so even a growth that isn't marked as still changing may later fall, or stop. By-products never return, one with a metal, Si or B but no C or H leaves no faster than its vapour pressure in that functional allows (where it isn't also a reactant, and the calculated solids and 100 Pa of O2 can make it up; RPBE's is often many powers of ten above the others', and can give false etching), and the face keeps its structure. In a cycle, residues stay on top and block the face, and a solid that their chemical potentials favour is only noted. The precursor was also run by itself, on the steps that all its cycles on this face share, and once more with its metal's carbides, nitrides, oxides and phosphides free to grow and one atomic layer of the film within reach. Any carbon of its own can also become graphite, with no barrier, in a third such run, and in no other. In those three its own O, and its N except on a nitride, are crowded as its other fragments are. No other solid has a surface of its own, so the model can miss the growth of an oxide that ends a real window. The cycles ended sooner only where they repeated exactly, or were very slow to integrate. Any others are marked as still changing if their deposit varied by over 5% plus 0.005 atoms a nm² in the last 30, unless they swing. A swing's mean can depend on the time steps. Si or B that nothing takes up stays adsorbed, so its dose limits itself by assumption. Bare foreign adatoms that are under 1e-20 a site name no solid, unless the face also holds islands of them, or bare carbon chains.", "crowding": "A fragment's binding weakens as in DFT's layers of it, or of one with the same two or more atoms other than H, and steeply beyond the densest, which a small cell can make too sharp for a large ligand. Any other, and NH3, is raised by the layer's spreading pressure times its van der Waals footprint, and if it's volatile by at most its binding. Any attraction in DFT's layers is left out, unless single atoms gather into islands. A gas with a calculated vapour pressure counts as volatile above 1e-4 Pa, a sharp switch that can itself start or stop the growth. Only this cycle's own layers lend their curves, so another cycle on this face may crowd the same fragment differently. A molecule that may lie on top of the layer takes almost no room, so one that evaporates slowly can pile up past a layer. A metal complex's saddle is raised as its reactants are, and any other by the mean of its two sides. There are no hydrogen bonds between unlike species, so NH3 and H2O are hindered too much. In 5678 of our rev-vdW-DF2 calculations of a fragment or a saddle in a layer of another, made after this rule was chosen, the mean rise was 0.52 eV, and 0.80 eV by this rule, whose mean error was 0.50 eV (77% of the rises' mean size). 40% of those layers were of O, CO, Cl or F, and 75% on pure metals. A full layer can jam, since a step's products need their whole size in it, which can give a false lack of growth. Growth can be very sensitive to those sizes: making one residue 7% smaller cut one cycle's a hundredfold, and giving fragments that differ only in H their own sizes, in place of one, moved some onsets by over 200 K, in several functionals alike. The model also assumes that H crowds only H, that bare metal atoms crowd only each other, that a co-reactant's own O, N, halogen, Si, B, Al or Zn species crowd only each other (but for O beside a halide or oxide precursor), and that all the rest crowd each other. In DFT's layers those groups do crowd each other. The assumption stands in for a real layer's defects and for reactions on top of it, so the groups' amounts can add up to more than a real face holds. One further run has a single group. Where a layer was calculated in two cells, and its lone fragment binds more strongly in the wider one than in the narrower, that gain is left out, as is any smaller repulsion."}, "checks_against_measurements": ["This model missed our pass mark against published processes (70% of each outcome right, and temperatures within 50 K, better than guessing their median and 75% in order). So did an earlier version, whose cases guided its changes. It ran at its own doses, on flat faces, and is fitted to no case, but wasn't built blind to any. Growth counted, self-limited or not, at any temperature that the paper tried, unless one foreign solid stayed favoured. The figures are rev-vdW-DF2's. Its new cases are too few for a pass. Of 6 processes that grew the metal, it grew it in 3, but all of those are just old cases with one more dose. In 6 that grew an oxide or a nitride, it grew no metal, but nothing else either. For 7 precursors, its temperatures of decomposition were a mean 219 K from the published ones (42% of the absolute temperature; +162 K with its sign), or 120 K (23%; +40 K) if their carbon can become graphite, against 85 K for guessing their median. Many of the published ones are only upper bounds, and one is disputed. On the old cases, which are no test of the changes, it grew the metal in 19 of the 24 that did (RPBE in 4, and rev-vdW-DF2 in 2 if every adsorbate crowds every other), and wrongly in 3 of the 11 that didn't. It was off by 78 K (16%; +58 K) in 18 lowest reported temperatures of growth, against 47 K for guessing, and by 267 K (50%; +255 K) in 8 of decomposition, or 126 K (24%; +37 K) with graphite, against 86 K. Temperatures outside 50 to 650 °C count as those ends, and without graphite 9 of the 15 precursors didn't decompose below 650 °C. Most of the processes that grew the metal burn the ligands of Ru, Rh or Ir, and none confirms the model's growth from a chloride, or of a silicide or an aluminide.", "Against the tabulated enthalpies of 26 whole reactions of 12 precursors (halides, carbonyls and RuO₄), for each molecule of precursor, the mean absolute error was 1.57 eV (47% of the mean size) in rev-vdW-DF2, 1.59 (47%) in r²SCAN+rVV10, 1.94 (57%) in optB88-vdW and 1.76 (52%) in RPBE. Every one was too far uphill in every method, so the methods' spread doesn't show this error. VASP repeated three of them in all but RPBE, and was a further 0.05 to 0.36 eV uphill (2% to 13% of the error). In rev-vdW-DF2, 93 differences between them of over 0.3 eV (5.1 on average) were 15% off, and 95% had the right sign. So rev-vdW-DF2 missed our pass mark (0.5 eV and 15%). For 3 that burn two precursors' ligands, the mean absolute error was 5.53 eV (8.9% of the mean size) in rev-vdW-DF2, 4.46 (7.1%) in r²SCAN+rVV10, 5.67 (9.1%) in optB88-vdW and 4.88 (7.8%) in RPBE. So rev-vdW-DF2 missed our pass mark (the same).", "Against 15 barriers of small molecules on Ru, Rh, Ir and NiAl, derived from measurements (three are those of functionals that match molecular beams, one of them RPBE), the mean absolute error was 0.41 eV (46% of the mean size) in rev-vdW-DF2, 0.50 (55%) in r²SCAN+rVV10, 0.35 (39%) in optB88-vdW and 0.16 (18%) in RPBE. On average rev-vdW-DF2 put the 7 from the gas 0.56 eV (77%) too low, the 5 splittings on the surface 0.29 eV (31%) too low and the 3 recombinations 0.28 eV (22%) too high. In rev-vdW-DF2, 29 differences between them of over 0.2 eV (0.87 on average) were 58% off, and 86% had the right sign. So rev-vdW-DF2 missed our pass mark (0.2 eV and 25%, with differences under 50% off and 85% right in sign). RPBE met it. Trends between faces are barely tested. No measured case had a halogen, a precursor or a large ligand, or was on Mo or a silicide.", "Against 9 binding energies of H, O and small molecules on Ru, Rh and Ir, derived from measurements, the mean absolute error was 0.33 eV (29% of the mean size) in rev-vdW-DF2, 0.49 (43%) in r²SCAN+rVV10, 0.33 (29%) in optB88-vdW and 0.29 (25%) in RPBE. In rev-vdW-DF2, all of them were too strong. RPBE's error is mostly that of NH₃ and two alkanes, which it binds too weakly or not at all. In rev-vdW-DF2, 7 differences between them of over 0.2 eV (0.61 on average) were 25% off, and 100% had the right sign. So rev-vdW-DF2 missed our pass mark (0.2 eV and 25%, with differences under 50% off and 85% right in sign). Trends between faces are barely tested. No measured case had a halogen, a precursor or a large ligand, or was on Mo or a compound."], "this_network": {"fragments": 62, "steps": {"with a saddle": 81, "with no saddle on their lowest proposed path": 4, "with an estimated top": 4, "dropped, since a fragment of theirs falls apart by itself": 4}, "layers": 13}, "how_steps_are_given": "Each functional's list is the reaction energy and the barrier (electronic, in eV), and log10 of the rate constant per second at 200, 300 and 400 °C. All are for the bare face, and count from reactants that lie apart, so crowding changes them. A rate is the constant times each reactant's coverage, and a landing's is for one site at its dose's pressure. The bonds and the prefactor are rev-vdW-DF2's, and the prefactor goes with the electronic barrier at 300 °C. The lists of fastest steps rank only scissions, chosen transfers and desorption, and not additions or most other reverse steps, which may be faster.", "cycle": {"simulation": "rev-vdW-DF2's at 275 °C", "outcome": "unlimited growth, with solid SiC favoured", "its last cycle's balance for each Ir atom, to two figures, without traces but with side reactions, which an endless supply of gas can make huge": "Ir(acac)(CO)2(g) → Ir(s) + 1.5 C2H2(g) + 4 CO(g) + 2 H2(g)", "doubt": "For its gases to leave at 275 °C, the model's crowding has to weaken their binding: C2H2's by at least 1.0 eV. On a real face they may stay, or react in another way.", "route": "One closed route along that cycle's net flows, for one unit of Ir. Others run beside it, so its net reaction needn't be the balance. On balance this route takes up no Si2H6.", "net": {"reaction": "Ir(acac)(CO)2(g) → Ir(s) + 3/2 C2H2(g) + 4 CO(g) + 2 H2(g)", "electronic energy, and free energy at 200, 300 and 400 °C with each gas at 1 bar, in eV": {"rev-vdW-DF2": [8.03, 2.69, 1.74, 0.8], "r²SCAN+rVV10": [8.64, 3.3, 2.36, 1.42], "optB88-vdW": [7.86, 2.52, 1.58, 0.63], "RPBE": [7.3, 1.96, 1.02, 0.08]}, "agreement": "The functionals agree on the sign at 300 °C, where they differ by up to 1.34 eV, or 80% of its mean size.", "by_other_methods": {"about": "Enthalpy at 298 K, partly from measurement. The gases and the solid's free atoms are in each method, in Gaussians, with rev-vdW-DF2's vibrations. The atoms condense by their elements' measured enthalpies of sublimation (CRC Handbook, 2000), and a compound forms from its elements in rev-vdW-DF2. It has no spin–orbit coupling, whose lowering of a heavy atom would put deposition further downhill. No rate or simulation uses it. Against the tabulated enthalpies of 12 reductions of gaseous halides and oxides by H₂, the mean absolute error was 0.46 eV (20% of the mean size) in ωB97M-V, 0.55 (23%) in ωB97M(2) and 0.35 (15%) in CCSD(T). So ωB97M-V missed our pass mark (0.5 eV and 15%). On the 26 reactions by which the slabs' methods were checked, the mean absolute error was 0.72 eV (21% of the mean size) in ωB97M-V, 0.85 (25%) in ωB97M(2) and 0.32 (9.4%) in CCSD(T). On the 3 that burn ligands, the mean absolute error was 1.68 eV (2.7% of the mean size) in ωB97M-V, 1.68 (2.7%) in ωB97M(2) and 0.32 (2.1%) in CCSD(T) (on the 1 that gave a value). No scored case had Rh or Ir.", "enthalpy_at_25_°C_eV": {"CCSD(T)": 5.97, "ωB97M-V": 5.99, "ωB97M(2)": 6.64}}}, "doses": [{"dose": "Ir(acac)(CO)2", "sum": "Ir(acac)(CO)2(g) + 2 CH* → Ir(s) + CH3C(C)O* + 3/2 C2H2(g) + 3 CO(g) + 3/2 H2(g)", "steps": [{"step": "Ir(acac)(CO)2(g) → Ir(acac)(CO)2*", "rev-vdW-DF2": [-2.99, 0.0, 3.6, 3.6, 3.6], "r²SCAN+rVV10": [-3.57, 0.0, 3.6, 3.6, 3.6], "optB88-vdW": [-3.0, 0.0, 3.6, 3.6, 3.6], "RPBE": [-0.96, 0.0, 3.6, 3.6, 3.6]}, {"step": "Ir(acac)(CO)2* → Ir(acac)(CO)* + CO*", "rev-vdW-DF2": [-0.07, 0.42, 7.6, 8.3, 8.8], "r²SCAN+rVV10": [-0.07, 0.35, 8.3, 8.9, 9.4], "optB88-vdW": [-0.08, 0.45, 7.3, 8.1, 8.6], "RPBE": [-0.33, 0.79, 3.7, 5.1, 6.1], "bonds_at_the_saddle": "Ir–C 2.91 Å", "log10_prefactor": 12.0}, {"step": "Ir(acac)(CO)* → Ir(acac)* + CO*", "rev-vdW-DF2": [-0.04, 0.33, 8.7, 9.2, 9.6], "r²SCAN+rVV10": [-0.18, 0.22, 9.8, 10.1, 10.4], "optB88-vdW": [0.06, 0.34, 8.5, 9.1, 9.5], "RPBE": [0.39, 0.83, 3.3, 4.8, 5.9], "bonds_at_the_saddle": "Ir–C 2.63 Å", "log10_prefactor": 12.1}, {"step": "Ir(acac)* → Ir(CH3C(O)CC(CH3)O)* + H*", "rev-vdW-DF2": [-0.18, 0.9, 5.1, 6.5, 7.6], "r²SCAN+rVV10": [-0.25, 0.91, 4.9, 6.4, 7.5], "optB88-vdW": [-0.1, 0.95, 4.4, 6.0, 7.2], "RPBE": [0.08, 1.09, 3.0, 4.9, 6.1], "bonds_at_the_saddle": "C–H 1.50 Å", "log10_prefactor": 14.4}, {"step": "Ir(CH3C(O)CC(CH3)O)* → Ir* + CH3C(O)CC(CH3)O*", "rev-vdW-DF2": [0.32, 0.93, 3.7, 5.5, 6.7], "r²SCAN+rVV10": [0.33, 0.97, 3.3, 5.1, 6.4], "optB88-vdW": [0.27, 0.83, 4.8, 6.3, 7.4], "RPBE": [0.18, 0.78, 5.3, 6.7, 7.8], "bonds_at_the_saddle": "Ir–O 2.68 Å", "log10_prefactor": 13.6}, {"step": "CH3C(O)CC(CH3)O* → CH3C(C)O* + CH3CO*", "rev-vdW-DF2": [-0.19, 0.73, 5.0, 6.3, 7.1], "r²SCAN+rVV10": [-0.17, 0.74, 4.9, 6.2, 7.1], "optB88-vdW": [-0.17, 0.83, 4.0, 5.4, 6.4], "RPBE": [-0.48, 0.88, 3.5, 5.0, 6.0], "bonds_at_the_saddle": "C–C 1.90 Å", "log10_prefactor": 12.7}, {"step": "CH3CO* → CH2CO* + H*", "rev-vdW-DF2": [0.23, 0.95, 3.2, 4.7, 5.8], "r²SCAN+rVV10": [0.11, 0.88, 3.9, 5.4, 6.4], "optB88-vdW": [0.33, 1.08, 1.8, 3.5, 4.8], "RPBE": [0.49, 1.19, 0.6, 2.6, 4.0], "bonds_at_the_saddle": "C–H 1.48 Å", "log10_prefactor": 13.1}, {"step": "CH2CO* → CHCO* + H*", "rev-vdW-DF2": [-0.23, 0.38, 10.8, 11.3, 11.7], "r²SCAN+rVV10": [-0.17, 0.45, 10.1, 10.7, 11.2], "optB88-vdW": [-0.22, 0.42, 10.3, 10.9, 11.4], "RPBE": [-0.35, 0.26, 12.1, 12.4, 12.6], "bonds_at_the_saddle": "C–H 1.43 Å", "log10_prefactor": 14.7}, {"step": "CHCO* → CO* + CH*", "rev-vdW-DF2": [-1.31, 0.41, 9.4, 10.1, 10.6], "r²SCAN+rVV10": [-1.49, 0.37, 9.9, 10.5, 10.9], "optB88-vdW": [-1.3, 0.44, 9.2, 9.9, 10.4], "RPBE": [-1.37, 0.39, 9.6, 10.3, 10.8], "bonds_at_the_saddle": "C–C 1.66 Å", "log10_prefactor": 13.7}, {"step": "CO* → CO(g)", "times": "3", "rev-vdW-DF2": [2.18, 2.18, -6.5, -2.7, 0.0], "r²SCAN+rVV10": [2.43, 2.43, -9.2, -4.8, -1.8], "optB88-vdW": [2.13, 2.13, -6.0, -2.3, 0.4], "RPBE": [1.8, 1.8, -2.5, 0.7, 2.9], "log10_prefactor": 16.5}, {"step": "2 CH* → C2H2*", "times": "3/2", "rev-vdW-DF2": [0.63, 1.26, -0.6, 1.8, 3.5], "r²SCAN+rVV10": [0.71, 1.31, -1.2, 1.3, 3.0], "optB88-vdW": [0.56, 1.23, -0.3, 2.0, 3.6], "RPBE": [0.58, 1.23, -0.3, 2.0, 3.6], "bonds_at_the_saddle": "C–C 2.33 Å", "log10_prefactor": 12.9}, {"step": "C2H2* → C2H2(g)", "times": "3/2", "rev-vdW-DF2": [3.06, 3.06, -14.7, -9.2, -5.3], "r²SCAN+rVV10": [3.38, 3.38, -18.1, -12.0, -7.7], "optB88-vdW": [2.89, 2.89, -13.0, -7.7, -4.0], "RPBE": [2.31, 2.31, -6.8, -2.6, 0.3], "log10_prefactor": 17.7}, {"step": "2 H* → H2*", "times": "3/2", "rev-vdW-DF2": [0.96, 1.01, 4.0, 6.0, 7.3], "r²SCAN+rVV10": [1.18, 1.19, 2.2, 4.4, 6.0], "optB88-vdW": [0.88, 0.95, 4.7, 6.5, 7.8], "RPBE": [0.77, 0.93, 4.9, 6.7, 7.9], "bonds_at_the_saddle": "H–H 0.76 Å", "log10_prefactor": 14.9}, {"step": "H2* → H2(g)", "times": "3/2", "rev-vdW-DF2": [0.05, 0.05, 11.1, 11.0, 11.0], "r²SCAN+rVV10": [0.06, 0.06, 11.0, 10.9, 10.9], "optB88-vdW": [0.06, 0.06, 11.0, 10.9, 10.9], "RPBE": [-0.02, 0.0, 11.8, 11.6, 11.5], "log10_prefactor": 11.4}, {"step": "Ir* → Ir(s)", "reaction_energy_eV": {"rev-vdW-DF2": -1.83, "r²SCAN+rVV10": -1.93, "optB88-vdW": -1.73, "RPBE": -1.72}}]}, {"dose": "Si2H6", "sum": "CH3C(C)O* → CO(g) + 1/2 H2(g) + 2 CH*", "steps": [{"step": "CH3C(C)O* → CH3CO* + C*", "rev-vdW-DF2": [-0.16, 0.63, 5.1, 6.3, 7.0], "r²SCAN+rVV10": [-0.36, 0.52, 6.3, 7.2, 7.8], "optB88-vdW": [-0.11, 0.71, 4.3, 5.6, 6.5], "RPBE": [0.12, 0.95, 1.7, 3.4, 4.6], "bonds_at_the_saddle": "C–C 1.96 Å", "log10_prefactor": 11.8}, {"step": "CH3CO* → CH2CO* + H*", "values": "as above"}, {"step": "CH2CO* → CHCO* + H*", "values": "as above"}, {"step": "CHCO* → CO* + CH*", "values": "as above"}, {"step": "CO* → CO(g)", "values": "as above"}, {"step": "C* + H* → CH*", "rev-vdW-DF2": [-0.47, 0.63, 6.5, 7.6, 8.4], "r²SCAN+rVV10": [-0.37, 0.68, 6.0, 7.2, 8.1], "optB88-vdW": [-0.5, 0.66, 6.2, 7.3, 8.2], "RPBE": [-0.54, 0.62, 6.6, 7.7, 8.5], "bonds_at_the_saddle": "C–H 1.53 Å", "log10_prefactor": 13.2}, {"step": "2 H* → H2*", "times": "1/2", "values": "as above"}, {"step": "H2* → H2(g)", "times": "1/2", "values": "as above"}]}]}, "competing_reactions": {"fastest_steps_of_each_reactant_and_ligand": {"Ir(acac)(CO)2*": [{"step": "Ir(acac)(CO)2* → Ir(acac)(CO)* + CO*", "values": "as above"}, {"step": "Ir(acac)(CO)2* → Ir(CH3C(O)CC(CH3)O)(CO)2* + H*", "rev-vdW-DF2": [-0.22, 1.02, 3.0, 4.6, 5.7], "r²SCAN+rVV10": [-0.32, 0.99, 3.4, 4.9, 6.0], "optB88-vdW": [-0.03, 1.22, 0.9, 2.8, 4.2], "RPBE": [0.31, 1.53, -2.5, 0.1, 1.9], "bonds_at_the_saddle": "C–H 1.48 Å", "log10_prefactor": 13.6}, {"step": "Ir(acac)(CO)2* → Ir(CO)2* + acac*", "note": "Its top is the highest of several saddles.", "rev-vdW-DF2": [0.35, 1.16, 0.5, 2.6, 4.1], "r²SCAN+rVV10": [0.35, 1.17, 0.5, 2.6, 4.0], "optB88-vdW": [0.43, 1.21, 0.0, 2.2, 3.7], "RPBE": [0.48, 1.47, -2.7, -0.1, 1.8], "bonds_at_the_saddle": "Ir–O 2.51 Å", "log10_prefactor": 12.8}, {"step": "Ir(acac)(CO)2* → Ir(acac)(CO)2(g)", "rev-vdW-DF2": [2.99, 2.99, -12.9, -7.4, -3.6], "r²SCAN+rVV10": [3.57, 3.57, -19.0, -12.5, -7.9], "optB88-vdW": [3.0, 3.0, -13.0, -7.5, -3.7], "RPBE": [0.96, 0.96, 8.7, 10.4, 11.5], "log10_prefactor": 18.9}], "acac*": [{"step": "acac* → CH3C(O)CC(CH3)O* + H*", "rev-vdW-DF2": [-0.39, 0.5, 9.4, 10.2, 10.7], "r²SCAN+rVV10": [-0.48, 0.52, 9.2, 10.0, 10.5], "optB88-vdW": [-0.36, 0.51, 9.2, 10.0, 10.6], "RPBE": [-0.46, 0.32, 11.2, 11.7, 12.0], "bonds_at_the_saddle": "C–H 1.48 Å", "log10_prefactor": 14.5}, {"step": "acac* → CH3C(CH)O* + CH3CO*", "rev-vdW-DF2": [-0.71, 0.39, 9.1, 9.8, 10.3], "r²SCAN+rVV10": [-0.8, 0.41, 9.0, 9.7, 10.2], "optB88-vdW": [-0.7, 0.37, 9.3, 10.0, 10.4], "RPBE": [-0.94, 0.36, 9.5, 10.1, 10.6], "bonds_at_the_saddle": "C–C 2.10 Å", "log10_prefactor": 13.2}], "CO*": [{"step": "CO* → CO(g)", "values": "as above"}, {"step": "CO* → C* + O*", "rev-vdW-DF2": [1.25, 3.12, -20.5, -14.8, -10.8], "r²SCAN+rVV10": [1.18, 3.24, -21.8, -15.9, -11.8], "optB88-vdW": [1.36, 3.23, -21.7, -15.8, -11.7], "RPBE": [1.66, 3.49, -24.5, -18.1, -13.6], "bonds_at_the_saddle": "C–O 1.82 Å", "log10_prefactor": 12.6}]}, "the_precursor_alone": {"about": "One dose and purge of the precursor on the clean face at 400 °C, in rev-vdW-DF2's simulation.", "gases_given_off_less_taken_up_per_nm2": {"CO(g)": 46, "H2(g)": 26, "C2H2(g)": 14, "Ir(acac)(CO)2(g)": -12, "CH2CO(g)": 0.66}, "left_on_each_nm2": {"C*": 3.1, "CH*": 1.4, "C2*": 0.85, "CHC*": 0.3}, "one_of_its_routes": "Ir(acac)(CO)2(g) → Ir(s) + 3/2 C2H2(g) + 4 CO(g) + 2 H2(g)", "steps": [{"step": "Ir(acac)(CO)2(g) → Ir(acac)(CO)2*", "values": "as above"}, {"step": "Ir(acac)(CO)2* → Ir(acac)(CO)* + CO*", "values": "as above"}, {"step": "Ir(acac)(CO)* → Ir(acac)* + CO*", "values": "as above"}, {"step": "Ir(acac)* → Ir(CH3C(O)CC(CH3)O)* + H*", "values": "as above"}, {"step": "Ir(CH3C(O)CC(CH3)O)* → Ir* + CH3C(O)CC(CH3)O*", "values": "as above"}, {"step": "CH3C(O)CC(CH3)O* → CH3C(C)O* + CH3CO*", "values": "as above"}, {"step": "CH3C(C)O* → CH3CO* + C*", "values": "as above"}, {"step": "CH3CO* → CH2CO* + H*", "times": "2", "values": "as above"}, {"step": "CH2CO* → CHCO* + H*", "times": "2", "values": "as above"}, {"step": "CHCO* → CO* + CH*", "times": "2", "values": "as above"}, {"step": "CO* → CO(g)", "times": "4", "values": "as above"}, {"step": "C* + H* → CH*", "values": "as above"}, {"step": "2 CH* → C2H2*", "times": "3/2", "values": "as above"}, {"step": "C2H2* → C2H2(g)", "times": "3/2", "values": "as above"}, {"step": "2 H* → H2*", "times": "2", "values": "as above"}, {"step": "H2* → H2(g)", "times": "2", "values": "as above"}, {"step": "Ir* → Ir(s)", "values": "as above"}]}, "by_thermodynamics": {"about": "Each reactant's most favourable overall reaction by itself or with the film, whatever its rate, among the calculated solids and this network's gases, by rev-vdW-DF2's free energy at 300 °C.", "Ir(acac)(CO)2": {"reaction": "Ir(acac)(CO)2(g) → Ir(s) + 13/4 C(s) + 2 CO2(g) + 7/4 CH4(g)", "electronic energy, and free energy at 200, 300 and 400 °C with each gas at 1 bar, in eV": {"rev-vdW-DF2": [-2.57, -4.21, -4.52, -4.82], "r²SCAN+rVV10": [-2.59, -4.23, -4.54, -4.84], "optB88-vdW": [-2.44, -4.08, -4.39, -4.69], "RPBE": [-2.17, -3.81, -4.12, -4.43]}, "agreement": "The functionals agree on the sign at 300 °C, where they differ by up to 0.42 eV, or 10% of its mean size."}, "Si2H6": {"reaction": "6 Ir(s) + Si2H6(g) → 2 Ir3Si(s) + 3 H2(g)", "electronic energy, and free energy at 200, 300 and 400 °C with each gas at 1 bar, in eV": {"rev-vdW-DF2": [-3.38, -4.38, -4.56, -4.74], "r²SCAN+rVV10": [-3.64, -4.63, -4.82, -5.0], "optB88-vdW": [-3.03, -4.03, -4.21, -4.39], "RPBE": [-3.05, -4.04, -4.22, -4.41]}, "agreement": "The functionals agree on the sign at 300 °C, where they differ by up to 0.61 eV, or 14% of its mean size."}}, "decomposition_in_the_gas": {"method": "Single points in Gaussian bases in our DFT code, on PBE0-D3(BJ) structures, for the single steps that a search with the learned potential OrbMol-v2 found likeliest. Saddles have transition-state theory's rates, and bonds that break without one a ceiling, from rejoining at every collision. The rates are for 10 Pa of the vapour in 100 Pa of N2, and are forward ones alone, so less is lost where the products rejoin. Surfaces, chains and routes of several steps aren't counted, and can be far faster. Against 5 measured rates of silanes' and aluminium alkyls' eliminations at high pressure, the rates were off by a mean factor of 18.1 in ωB97M-V, 19.8 in PBE0-D3(BJ) and 86.0 in r²SCAN-D4. As free-energy barriers, in ωB97M-V, 8 differences between them of over 0.2 eV (0.68 on average) were 29% off, and 100% had the right sign. So ωB97M-V missed our pass mark (tenfold, with differences under 50% off and 85% right in sign). No transition metal's rate was checked, nor the slowing at low pressure. These rates aren't in the simulation.", "Ir(acac)(CO)2": {"fastest_at_400_°C": "Ir(acac)(CO)2 → Ir(acac)(CO) + CO", "log10 of a ceiling on the calculated channels' forward rate per second at 200, 300 and 400 °C": {"ωB97M-V": [-11.7, -6.4, -2.7], "PBE0-D3(BJ)": [-14.8, -9.0, -5.0], "r²SCAN-D4": [-15.8, -9.8, -5.7], "ωB97M(2)": [-13.8, -8.1, -4.2], "CCSD(T)": [-12.9, -7.4, -3.6]}}, "Si2H6": {"fastest_at_400_°C": "Si2H6 → SiH4 + SiH2", "doubts": ["Some of these results are doubtful; see the notes after them."], "log10 of the calculated channels' forward rate per second at 200, 300 and 400 °C": {"ωB97M-V": [-7.6, -3.8, -1.2], "PBE0-D3(BJ)": [-9.8, -5.4, -2.5], "r²SCAN-D4": [-9.9, -5.5, -2.6], "ωB97M(2)": [-8.0, -4.1, -1.5], "CCSD(T)": [-8.0, -4.1, -1.5]}, "notes_on_the_results": {"doubts": ["This molecule is one of the check's. At 327 °C and high pressure, ωB97M-V's rate for single molecules is 25 times too fast."]}}}}, "simulated_growth": {"about": "Simulated every 25 °C. Growth is the metal's atoms a nm² in the last cycle, and counts from 0.15. It's unlimited, as in chemical vapour deposition, if it's over 30 or if a dose of the precursor by itself still deposits over a quarter as much after 200 to 1,900 s of it, on the shared steps, which lack any traps or routes that this cycle's add. That deposit may then still be changing, by tenfold or more. What one reactant deposits otherwise is named at about that share, and etching is a net loss of the metal. Such rates assume an endless supply of gas. Self-limited growth needn't be saturated, since the cycle may clear the residues that stop a reactant by itself. A window is where growth is self-limited, the metal's share of the deposit is within 9 at.% of the film's, the precursor doesn't go on depositing with its residues, and no foreign solid is named. One is named only if it's favoured at the end of every dose (in unlimited growth, of the precursor's), among the elements and the incomplete set of compounds, nearly all binary, that were calculated. The face also has to hold over one atom a nm² of each of its foreign elements, even if only in whole ligands, so a solid may be favoured within a window too. Of several, the one that gains most for each of its atoms is named, though another may be more stable. All four functionals put every checked deposition from a halide, a carbonyl or RuO4 too far uphill, by about half of its enthalpy's mean size, so a lack of growth, or etching, may be false even where they agree.", "doubt": "The precursor's carbon has no sink in the model's main runs, so any that stays shuts the face, and limits the growth by assumption. A lack of deposition by the precursor alone, or a window's upper end, is therefore no sign that it's stable. In the other limit, if its carbon can also become graphite with no barrier, which may be too easy, the precursor alone first goes on depositing at 175 °C in rev-vdW-DF2. Only bare C atoms and chains become graphite, so any other fragments can jam the face, and delay that by over 100 K.", "rev-vdW-DF2": {"outcomes": {"50 °C": "no growth of Ir, with solid Ir3Si5 favoured", "75 °C": "no growth of Ir, with solid SiC favoured", "100 °C": "no growth of Ir, with solid Ir3Si4 favoured", "125 to 250 °C": "no growth of Ir, with solid SiC favoured", "275 to 650 °C": "unlimited growth, with solid SiC favoured"}, "°C": [100, 150, 200, 250, 300, 350, 400], "Ir in a cycle": [0, 0, 0, 0.05, 0.62, 2.4, 8.7], "Ir from the precursor alone, with no sink for its carbon": [0, 0.015, 0, 0.018, 0.36, 2.4, 8.9], "Ir from the precursor alone, if its residues can form solids, and its carbon graphite, with no barrier": [0, 0.11, 1.5, 22, 220, 1600, 8200], "C left in broken ligands by its first dose": [6.7, 5.9, 7.4, 13, 13, 8.8, 6.8], "at_250_°C_where_the_cycles_give_no_growth": {"left_on_each_nm2": {"Si*": 16, "CH*": 4.7, "CH3C(C)O*": 2.4, "CH2C*": 0.23}, "most_limiting_step": "C2H2* → C2H2(g), in the dose and purge of Si2H6. Its barrier on the bare face is 3.06 eV. Made ten times faster both ways, it raises the growth a few cycles later from 0.05 to 0.13, the most of 11 tried that pile up no residue. Over the last 20 of 200 more cycles the mean growth is 0.14 with that haste, and 0.05 without."}}, "r²SCAN+rVV10": {"outcomes": {"50 to 75 °C": "no growth of Ir, with solid Ir3Si4 favoured", "100 to 300 °C": "no growth of Ir, with solid SiC favoured", "325 to 650 °C": "unlimited growth, with solid SiC favoured"}, "°C": [100, 150, 200, 250, 300, 350, 400], "Ir in a cycle": [0, 0.011, 0, 0.0095, 0.15, 0.99, 7.4], "Ir from the precursor alone, with no sink for its carbon": [0, 0.0058, 0, 0, 0.11, 0.95, 7.5], "Ir from the precursor alone, if its residues can form solids, and its carbon graphite, with no barrier": [0, 0.021, 0.37, 4.4, 47, 370, 2200], "C left in broken ligands by its first dose": [7.5, 6.3, 5.0, 8.2, 10, 9.7, 8.7], "at_300_°C_where_the_cycles_give_no_growth": {"left_on_each_nm2": {"Si*": 17, "CH*": 8.3, "CHC*": 0.41, "CH2C*": 0.23}, "most_limiting_step": "C2H2* → C2H2(g), in the dose and purge of Ir(acac)(CO)2. Its barrier on the bare face is 3.38 eV. Made ten times faster both ways, it raises the growth a few cycles later from 0.15 to 0.33, the most of 14 tried that pile up no residue. Over the last 20 of 200 more cycles the mean growth is 0.33 with that haste, and 0.15 without."}}, "optB88-vdW": {"outcomes": {"50 °C": "no growth of Ir, with solid Ir4Si5 favoured", "75 °C": "no growth of Ir, with solid Ir3Si4 favoured", "100 to 275 °C": "no growth of Ir, with solid SiC favoured", "300 to 650 °C": "unlimited growth, with solid SiC favoured"}, "°C": [100, 150, 200, 250, 300, 350, 400], "Ir in a cycle": [0, 0, 0, 0.026, 0.55, 3.0, 8.2], "Ir from the precursor alone, with no sink for its carbon": [0, 0.008, 0, 0.0073, 0.21, 1.9, 8.3], "Ir from the precursor alone, if its residues can form solids, and its carbon graphite, with no barrier": [0, 0.12, 2.1, 33, 340, 2400, 12000], "C left in broken ligands by its first dose": [7.3, 6.3, 11, 16, 16, 12, 5.7], "at_275_°C_where_the_cycles_give_no_growth": {"left_on_each_nm2": {"Si*": 17, "CH3C(C)O*": 4.9, "CH*": 0.72}, "most_limiting_step": "CH3CO* → CH2CO* + H*, in the dose and purge of Si2H6. Its barrier on the bare face is 1.08 eV. Made ten times faster both ways, it raises the growth a few cycles later from 0.14 to 0.63, the most of 16 tried that pile up no residue. Over the last 20 of 200 more cycles the mean growth is 0.63 with that haste, and 0.14 without."}}, "RPBE": {"outcomes": {"50 to 375 °C": "no growth of Ir, with solid Ir3Si4 favoured", "400 °C": "no growth of Ir, with solid Ir4Si5 favoured", "425 to 650 °C": "no growth of Ir, with solid Ir3Si4 favoured"}, "°C": [100, 150, 200, 250, 300, 350, 400], "Ir in a cycle": [0, 0, 0, 0, 0, 0, 0], "Ir from the precursor alone, with no sink for its carbon": [0, 0, 0, 0, 0, 0, 0], "Ir from the precursor alone, if its residues can form solids, and its carbon graphite, with no barrier": [0, 0.0072, 0.036, 0.32, 0.53, 0.47, 0.38], "C left in broken ligands by its first dose": [0, 0.23, 0.91, 0.76, 0.98, 0.93, 0.73], "at_400_°C_where_the_cycles_give_no_growth": {"left_on_each_nm2": {"Si*": 16, "C*": 1.8}, "most_limiting_step": "The face is still slowly filling with C, of which the doses remove less than they bring."}}, "rev-vdW-DF2, if every adsorbate crowds every other": {"50 to 75 °C": "no growth of Ir, with solid IrSi favoured", "100 to 325 °C": "no growth of Ir, with solid C favoured", "350 to 650 °C": "no growth of Ir, with solid IrSi favoured"}}, "one_simulated_cycle": {"about": "Cycle 100 of rev-vdW-DF2's simulation at 275 °C, on each nm². Only the largest amounts are given.", "doses": [{"dose": "Ir(acac)(CO)2", "gases_given_off_less_taken_up": {"CO(g)": 0.53, "H2(g)": 0.21, "Ir(acac)(CO)2(g)": -0.2, "C2H2(g)": 0.18}, "left_after_its_purge": {"Si*": 16, "CH*": 4.9, "CH3C(C)O*": 2.1, "CH2C*": 0.27, "CHC*": 0.18}}, {"dose": "Si2H6", "gases_given_off_less_taken_up": {"CO(g)": 0.27, "H2(g)": 0.19, "C2H2(g)": 0.12}, "left_after_its_purge": {"Si*": 16, "CH*": 5.2, "CH3C(C)O*": 1.8, "CH2C*": 0.25, "CHC*": 0.21, "C*": 0.079}}]}, "simulated_window_up_to_400_°C": {"rev-vdW-DF2": "none", "r²SCAN+rVV10": "none", "optB88-vdW": "none", "RPBE": "none", "agreement": "No functional has one.", "rev-vdW-DF2, if every adsorbate crowds every other": "none"}}